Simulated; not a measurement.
{"formula": "Sc4BiAsTe2", "space_group": "P2/m", "property": "plasma frequency and Fermi velocity", "method": {"name": "r²SCAN", "program": "The DFT code and BoltzTraP2 26.3.1", "known_error": "In our tests on 28 metals, its plasma frequencies missed the measured ones by 13% in the median and were mostly too high, most of all in the magnets Fe and FeSn, at 1.7 and 2.6 times the measured."}, "notes": ["BoltzTraP2 interpolated the bands from 793 irreducible k-points. The sums over the Fermi surface are at 300 K, without spin–orbit coupling. The plasma frequency is Drude's, unscreened. All electrons are taken to have one mean free path λ, which isn't calculated. Correlations that make electrons heavier are left out."], "values": {"plasma_frequency_eV": 3.2, "rms_fermi_velocity_1e5_m_per_s": 4.25, "resistivity_times_mean_free_path_1e-16_ohm_m2": 21.5, "lowest_plasma_frequency_eV": 2.74, "highest_plasma_frequency_eV": 3.58, "resistivity_times_mean_free_path_along_best_axis_1e-16_ohm_m2": 17.3, "resistivity_times_mean_free_path_along_worst_axis_1e-16_ohm_m2": 28.9}, "structure": {"cell": {"a": 7.144, "b": 4.09, "c": 7.161, "beta": 109.22}, "sites": [["Sc", "2m", 0.2215, 0, 0.7225], ["Sc", "2n", 0.2324, 0.5, 0.2652], ["Bi", "1a", 0, 0, 0], ["As", "1f", 0, 0.5, 0.5], ["Te", "1e", 0.5, 0.5, 0], ["Te", "1g", 0.5, 0, 0.5]], "relaxed_in": "r²SCAN", "starting_structure": "a calculated one from the Alexandria database"}, "ground_state": {"method": "r²SCAN", "program": "dft", "energy_above_hull_meV_per_atom": 61, "magnetic_order": "none"}, "notes_on_the_results": {"notes": ["The plasma frequency is 3.58 eV along b, 3.22 at 15° from a and 2.74 at 15° from the normal to the ab plane, with a root mean square of 3.20. On their own k-mesh, these sums have 0.54 states per eV and atom at the Fermi level.", "The resistivity times λ is 17.3 × 10⁻¹⁶ Ω m² along b, 21.2 at 14° from a and 28.9 at 14° from the normal to the ab plane, with a harmonic mean of 21.5."]}, "run_times": {"this_property": ["r²SCAN single point with band energies, 5 runs (8 atoms, 240 k-points): from 10 s (bands at 113 k-points) to 24 s (bands at 793 k-points) on 16 vCPUs (AMD EPYC), summing to 78 s.", "BoltzTraP2, band interpolation and Boltzmann transport, 3 runs (8 atoms, 4 bands): from 2 s (113 irreducible k-points) to 3 s (793 irreducible k-points) on 4 vCPUs (Intel Xeon), summing to 7 s.", "Together these used 21 vCPU-minutes."]}}